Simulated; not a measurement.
{"formula": "Y2MgPt4Si3", "space_group": "P-4m2", "property": "plasma frequency and Fermi velocity", "method": {"name": "r²SCAN", "program": "The DFT code and BoltzTraP2 26.3.1", "known_error": "In our tests on 28 metals, its plasma frequencies missed the measured ones by 13% in the median and were mostly too high, most of all in the magnets Fe and FeSn, at 1.7 and 2.6 times the measured."}, "notes": ["BoltzTraP2 interpolated the bands from 720 irreducible k-points. The sums over the Fermi surface are at 300 K, without spin–orbit coupling. The plasma frequency is Drude's, unscreened. All electrons are taken to have one mean free path λ, which isn't calculated. Correlations that make electrons heavier are left out."], "values": {"plasma_frequency_eV": 4.28, "rms_fermi_velocity_1e5_m_per_s": 5.32, "resistivity_times_mean_free_path_1e-16_ohm_m2": 14.5, "lowest_plasma_frequency_eV": 3.11, "highest_plasma_frequency_eV": 4.76, "resistivity_times_mean_free_path_along_best_axis_1e-16_ohm_m2": 11.6, "resistivity_times_mean_free_path_along_worst_axis_1e-16_ohm_m2": 29.4}, "structure": {"cell": {"a": 4.157, "c": 10.244}, "sites": [["Y", "2g", 0, 0.5, 0.255], ["Mg", "1a", 0, 0, 0], ["Pt", "1c", 0.5, 0.5, 0.5], ["Pt", "1d", 0, 0, 0.5], ["Pt", "2g", 0, 0.5, 0.8566], ["Si", "1b", 0.5, 0.5, 0], ["Si", "2g", 0, 0.5, 0.629]], "relaxed_in": "r²SCAN", "starting_structure": "a calculated one from the Alexandria database"}, "ground_state": {"method": "r²SCAN", "program": "dft", "energy_above_hull_meV_per_atom": 31, "magnetic_order": "none"}, "notes_on_the_results": {"notes": ["The plasma frequency is 4.76 eV in the ab plane and 3.11 along c, with a root mean square of 4.28. On their own k-mesh, these sums have 0.44 states per eV and atom at the Fermi level.", "The resistivity times λ is 11.6 × 10⁻¹⁶ Ω m² in the ab plane and 29.4 along c, with a harmonic mean of 14.5."]}, "run_times": {"this_property": ["r²SCAN single point with band energies (10 atoms, 256 k-points, bands at 50 k-points): 20 s on 4 vCPUs (AMD EPYC).", "r²SCAN single point with band energies, 6 runs (10 atoms, 256 k-points): from 11 s (bands at 126 k-points) to 29 s (bands at 720 k-points) on 16 vCPUs (AMD EPYC), summing to 2.2 min.", "BoltzTraP2, band interpolation and Boltzmann transport, 4 runs (10 atoms, 7 bands): from 5 s (50 irreducible k-points) to 8 s (720 irreducible k-points) on 4 vCPUs (AMD EPYC), summing to 23 s.", "Together these used 38 vCPU-minutes."]}}